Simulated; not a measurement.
{"title": "Infrared bands before and after a step. Cl* + H* → HCl(g), at neighbouring atoms of two dimers in one row (Si–Cl and C–H) on Si(001)-2×1", "sort": "recombinative desorption", "process": "epitaxy on Si from the vapour, or its doping, pretreatment or contamination", "equation": "Cl* + H* → HCl(g)", "surface": "Si(001)-2×1: rows of dimers, eight to a cell. It is clean but for the reacting site. The site is neighbouring atoms of two dimers in one row (Si and C), of which the first bears Cl and the second H. In the equation, * marks a group on the surface.", "series": [{"series": "recombinative desorption, as the site's atoms change (reaction: Cl* + H* → HCl(g); crystal: Si; face: (001)-2×1; cover of the other sites: none; site: neighbouring atoms of two dimers in one row)", "what_changes": "the site's atoms", "here": "at neighbouring atoms of two dimers in one row (Si–Cl and C–H)"}, {"series": "recombinative desorption, as the reaction changes (crystal: Si; face: (001)-2×1; cover of the other sites: none; site: neighbouring atoms of two dimers in one row; site's atoms: Si and C)", "what_changes": "the reaction", "here": "Cl* + H* → HCl(g), at neighbouring atoms of two dimers in one row (Si–Cl and C–H)"}, {"series": "recombinative desorption, as the site changes (reaction: Cl* + H* → HCl(g); crystal: Si; face: (001)-2×1; cover of the other sites: none; site's atoms: Si and C)", "what_changes": "the site", "here": "at neighbouring atoms of two dimers in one row (Si–Cl and C–H)"}, {"series": "recombinative desorption, as the cover of the other sites changes (reaction: Cl* + H* → HCl(g); crystal: Si; face: (001)-2×1; at neighbouring atoms of two dimers in one row (Si–Cl and C–H))", "what_changes": "the cover of the other sites", "here": "none"}], "method": {"structures": "The slab has 7 atomic layers, and was built at the bulk's r²SCAN+rVV10 lattice constants. Its lowest two layers are held, as is the underside's ending of H. The top's reconstruction and cover were chosen, and weren't tested against others. A learned potential (or in a few steps a rule) proposed the step's product, and r²SCAN+rVV10 in our DFT code relaxed it and the surface before the step. Lower forms may exist. The periodic cell is 15.37 by 15.37 Å at 90°, with about 10 Å of vacuum along z. For this record each method relaxed all but the 64 held atoms again, in that same cell, by our quasi-Newton optimiser on VASP's forces, to 0.015 eV/Å unless a doubt says otherwise.", "dft": "Plane-wave PAW DFT in VASP 6.6.1, with a cutoff of 520 eV, the single k-point (0.25, 0.25), Gaussian smearing of 0.02 eV, a dipole correction, and no spin unless a note says so. A value is r²SCAN+rVV10's unless it names another method.", "vibrations": "Each method's force constants are from central differences of its forces, at ±0.03 Å, or ±0.015 Å for an H on C, N, O, F or another H. Only the atoms whose positions are listed move: the added and the reacting groups, some other groups whose bond to H the step stretches, shortens or turns, and some of the atoms that hold them. The others are held in place, and atoms that a translation of the slab relates share their constants.", "bands": "A band gathers nearby modes with one assignment, and gives their summed intensity and their mean wavenumber, weighted by the intensities of r²SCAN+rVV10's modes. Another method's modes, and those with every moving H replaced by D, are matched by overlap, and left out where that is poor. Modes under 300 cm⁻¹ aren't given, nor the slab's own, nor most that are dark because like groups move out of phase. A band's coupling is the kinetic energy that the held neighbours would have as free masses, as a share of its own. It's stated from 4%, where the band is less sure, and the band is left out from 8%, or from 30% for a ligand's own motion. Some that are given still lie among the slab's own phonons, and would mix with them.", "assignments": "Our code makes the assignments, by each bond's share of the potential energy and the bends' kinetic energies. Shares are rough for bends, and for bonds in a ring or a bridge, so a name with a share under half is unsure too. “On” lists a group's bonded neighbours, and a dash says nothing of a bond's order. A force constant is the Cartesian one between the bond's two atoms, along the bond, and not a valence one.", "intensities": "An intensity is the usual double-harmonic one, per mole of cells, for only the named directions of the field. The normal one is from the slope of the whole cell's dipole, so it includes the slab's screening, and is that for a field in the vacuum. That slope is found from the forces in fields of ±0.1 V/Å. No in-plane one is given for a structure with spin, a gap under 0.5 eV or Born charges that failed our checks, where a band that looks weak may be strong for a field along the surface.", "anharmonicity": "“With anharmonicity” is an estimate for stretches of H, which takes each bond as a Morse oscillator whose exponent is from DFT's forces at ±0.06 Å, with one exponent for all of a carbon's H. It's rough for hydrogen-bonded groups."}, "known_errors": ["Against 31 measured bands of groups on semiconductors, r²SCAN+rVV10's wavenumbers (with anharmonicity for stretches of H, and otherwise harmonic) are a median 0.6% off, or 12 cm⁻¹, with 12 too high. 30 are within 6%, and the worst is 7% off. Of 23 differences of 20 cm⁻¹ or more between like bands, 23 have the right sign, and their median error is 30%. That passed our marks, which were a median of 2.5%, nine in ten within 6%, four signs in five, and differences to 50%.", "Intensities weren't checked on surfaces. In 21 measured bands of 8 small gases, r²SCAN+rVV10's are a median 18% off, and lie between 0.7 and 1.6 times the measured ones, which are themselves unsure by 10 to 20%.", "On 10 structures, letting one more shell of atoms move moved the bands above 1200 cm⁻¹ by a median of under 0.1% (at most 0.9%), and moved or split the lower ones by a median 0.7% (at most 7.4%). The former's intensities of over 10 km/mol changed by a median of under 1% (at most 87%).", "On 10 structures, a cutoff of 800 eV with finer grids (or on a metal a finer k-mesh and semicore shells) moved the bands above 1200 cm⁻¹ by a median 0.4% (at most 0.9%), and moved or split the lower ones by a median 0.2% (at most 2.1%). The former's intensities of over 10 km/mol changed by a median 3% (at most 25%).", "Wavenumbers are unscaled, and are for this one structure at rest, with its periodic images moving in phase. Overtones, Fermi resonances, line widths, temperature, other conformers and sites, and coupling to groups that are held are all left out."], "before_the_step": {"moving_atoms": "SiCHCl", "modes_given": "4 of 12", "bands": [{"assignment": "C–H stretch of CH on three Si", "at": "C15", "modes": 1, "harmonic_per_cm": {"r²SCAN+rVV10": 3001, "rev-vdW-DF2": 2913, "PBEsol": 2945}, "with_anharmonicity_per_cm": 2867, "harmonic_with_D_per_cm": 2202, "normal_intensity_km_per_mol": {"r²SCAN+rVV10": 0.2, "rev-vdW-DF2": 0.1, "PBEsol": 0.7}, "bond_Å": {"r²SCAN+rVV10": 1.101, "rev-vdW-DF2": 1.11, "PBEsol": 1.11}, "force_constant_eV_per_Å2": 29.5}, {"assignment": "bend of CH on three Si", "at": "C15", "modes": 2, "harmonic_per_cm": {"r²SCAN+rVV10": 929, "rev-vdW-DF2": 902, "PBEsol": 882}, "range_per_cm": [919, 935], "harmonic_with_D_per_cm": 712, "normal_intensity_km_per_mol": {"r²SCAN+rVV10": 0.3, "rev-vdW-DF2": 0.3, "PBEsol": 0.2}}, {"assignment": "Si–Cl stretch of Cl on Si", "at": "Cl146", "modes": 1, "harmonic_per_cm": {"r²SCAN+rVV10": 503, "rev-vdW-DF2": 479, "PBEsol": 494}, "harmonic_with_D_per_cm": 503, "normal_intensity_km_per_mol": {"r²SCAN+rVV10": 29, "rev-vdW-DF2": 27, "PBEsol": 29}, "bond_Å": {"r²SCAN+rVV10": 2.092, "rev-vdW-DF2": 2.114, "PBEsol": 2.098}, "force_constant_eV_per_Å2": 12.5}], "agreement": "rev-vdW-DF2's wavenumbers lie a mean 3.5% below r²SCAN+rVV10's. PBEsol's wavenumbers lie a mean 2.9% below r²SCAN+rVV10's.", "positions_Å": "Si11 8.50 7.85 13.73; C15 8.45 11.53 13.29; H145 8.21 11.54 14.36; Cl146 7.52 7.87 15.58"}, "difference_spectrum": {"about": "r²SCAN+rVV10's harmonic spectrum of the moving groups alone, after the step less before, for a field along the normal, with Gaussian lines 20 cm⁻¹ wide at half height. These are its largest peaks above 1000 cm⁻¹ that come from the bands given, each as the km/mol of one line of the same height. A band that only shifts makes a loss beside a gain, though one of the two can be too low or too weak to be listed. Gases aren't included. Nor are any groups that were held, whose intensities can change by as much or more, as an adsorbate screens or turns them.", "peaks": "none over 1 km/mol"}, "notes": ["No bands were calculated after the step, where the reacting site has only bare atoms."], "run_times": ["r²SCAN+rVV10 relaxation in VASP, after a rough warm-up in PBEsol (146 atoms): 871 s on 32 vCPUs (AMD EPYC).", "r²SCAN+rVV10 force constants and dipole derivatives by finite differences in VASP, after a rough warm-up in PBEsol (146 atoms): 8,504 s on 32 vCPUs (AMD EPYC).", "r²SCAN+rVV10 forces in two fields along the normal in VASP, after a rough warm-up in PBEsol (146 atoms): 716 s on 32 vCPUs (AMD EPYC).", "rev-vdW-DF2 relaxation in VASP, after a rough warm-up in PBEsol (146 atoms): 1,660 s on 16 vCPUs (AMD EPYC).", "rev-vdW-DF2 force constants and dipole derivatives by finite differences in VASP, after a rough warm-up in PBEsol (146 atoms): 6,025 s on 16 vCPUs (AMD EPYC).", "rev-vdW-DF2 forces in two fields along the normal in VASP, after a rough warm-up in PBEsol (146 atoms): 1,108 s on 16 vCPUs (AMD EPYC).", "PBEsol relaxation in VASP, after a rough warm-up in PBEsol (146 atoms): 759 s on 16 vCPUs (AMD EPYC).", "PBEsol force constants and dipole derivatives by finite differences in VASP, after a rough warm-up in PBEsol (146 atoms): 4,280 s on 16 vCPUs (AMD EPYC).", "PBEsol forces in two fields along the normal in VASP, after a rough warm-up in PBEsol (146 atoms): 567 s on 16 vCPUs (AMD EPYC)."]}